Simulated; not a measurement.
{"defect": "a vacancy of O", "place": "6.5 Å from the electrode's outer plane at interface 2, in the orthorhombic Hf₀.₅Zr₀.₅O₂", "stack": "orthorhombic Hf₀.₅Zr₀.₅O₂ between W(001) electrodes", "series": ["A vacancy of O (3-fold in the interior), in a stack of orthorhombic Hf₀.₅Zr₀.₅O₂ between W(001) electrodes, by its depth"], "model": "The clean cell has 258 atoms and an area of 133 Å², with sides of 11.4 and 11.7 Å. It repeats the electrode and the oxide with no vacuum, so it's a shorted capacitor with two interfaces, whose outer planes of metal are 18.3 Å apart. The electrode is 6 atomic planes of bcc W(001). It's strained by +3.0% and −1.2% in the plane, to fit the oxide, which has r²SCAN's lattice. The oxide has its exact formula, with no further oxygen for the electrode. Its interior is polarised across the layers, from interface 2 towards interface 1, and its planes of Hf and Zr alternate. From interface 1 to 2, its planes of 10 cations have 10, 20, 20, 20, 20, 18 and 12 O atoms before, between and after them. At interface 2 the electrode has drawn O outwards, so that the oxide's outer layers there are rebuilt and have O vacancies of their own. The learned potential PET-MAD annealed its faces from 2200 K, with springs that kept the electrode whole and the layers from mixing. r²SCAN took the lowest of 3 such stacks, tried 14 local disturbances on it (none of the last round lowered it by over 0.06 eV), and relaxed its atoms and period. It is one model, and a real interface has many structures.", "method": "Plane-wave PAW DFT, with waves that fade out about a cutoff of 510 eV and end at 561, a shifted 2×2×1 k-mesh and 0.2 eV of Gaussian smearing, extrapolated to none. The meta-GGA r²SCAN and the screened hybrid HSE06 each relaxed all the atoms, and the meta-GGA LAK is a single point on r²SCAN's structures. Each functional's last run had a search for lower electronic states, and a free spin unless a note says otherwise. A hybrid gives the oxide the widest gap of these, and is the least suited to the metal. The learned potential PET-MAD relaxed 8 starts at this site. r²SCAN relaxed 2 of the resulting forms and the unrelaxed site, and then the lowest with its ions moved as for a higher and a lower charge. HSE06 began from r²SCAN's lowest, from any near rival of another charge, from the unrelaxed site, and with those moves if a level lay near the Fermi level. Before r²SCAN's lowest form was chosen, another learned potential relaxed 64 distortions of the best so far, which gave no new form to try. The lattice is the clean stack's. Every formation energy includes r²SCAN's step to a 4×4×1 mesh, which is −0.02 eV. The oxide's band edges are its bulk's in the same functional, lined up by the potential at its inner atoms. The cell is neutral, so any charge on the defect comes from the electrodes, whose Fermi level sets it. Every value is for this cell's 7.5 × 10¹³ defects per cm², with no correction to a lone defect. Inside the oxide that density favours smaller charges, lowers a positive defect's levels and raises a negative one's. No value has vibrations or temperature.", "known_errors": "Against 10 measured barriers for electrons, in stacks with stoichiometric interfaces, HSE06 was 1.34 eV off on average (42% of their size), mostly too low. That failed our check, as it did no better between like cases than predicting no change. Against 8 measured barriers for electrons, in stacks with oxidised interfaces, HSE06 was 0.80 eV off on average (25% of their size), mostly too low. That failed our check, as it did no better between like cases than predicting no change. A defect's shift of the barrier had the measured sign in 9 of 9 cases in HSE06, as a median over sites, though 7 of those medians were under 0.1 eV. No formation energy or size of a shift was checked. Where this model's barriers differ from a real gate's, a defect inside the oxide can take another charge there, and its energy differs by about its charge times that. In r²SCAN, doubling the cell's area (at one k-point) lowered the formation energies of charged defects inside the oxide by 0.07 to 0.21 eV in HfO₂ (four cases, averaging 3.5% of their mean size) and by 0.4 to 0.5 eV in SiO₂ (three, 23%). It moved two in amorphous Al₂O₃ by −0.1 and +0.7 eV, the second of which had rebuilt the small cell's glass, and two at an interface by up to 0.06 eV. A harder search, from other random starts, agreed within 0.02 eV in 22 of 23 sampled cases, and lowered one O vacancy in a glass by 1.4 eV (23%). Both used only PET-MAD. Further starts from another learned potential lowered 5 of 50 cases by over 0.1 eV, by a median of 0.4 eV (19%) and up to 4.8, and the method says whether this case had those. No search annealed, so a lower form can still be missed, above all in a glass.", "notes": ["In HSE06 and r²SCAN the bonding also changed over 5 Å from the defect (Hf211–O229, Hf214–O235 and Zr239–O250), which is particular to this model, and the bands' shifts include that dipole. Atoms there moved by up to 0.8 Å, so in another cell the energy could differ by half an eV or more."], "conventions": "A formation energy exchanges atoms with O₂ molecules. Edges and peaks count from the Fermi level, and the near atoms' places from the defect, with z rising through the oxide from interface 1 to 2. The barrier runs from the Fermi level to the oxide's conduction edge, and HSE06's is for its own relaxed stack. The bands' shift fades towards a far electrode because the two are shorted. A peak is one in the density of Kohn–Sham states on the oxide's atoms near the defect, between −5 and +2.8 eV, and isn't a charge transition level. An orbital of both spins that lay wholly on those atoms would count as two states. The defect's charge state counts from the clean site, and is inferred from the count of electrons, the spin and the electrode's gain of Bader electrons, where those agree. Other charge states are given if they were found within 0.7 eV in r²SCAN, or 0.35 in HSE06. The electrode's gain is a tenth to four fifths of the charge, since the oxide's polarisation offsets part of it, and its outer layer can take part. The energy of moving this site's O atom elsewhere is the vacancy's formation energy plus that of the O in its new place, in a separate cell with r²SCAN's structure, so the two don't interact. A negative scavenging energy means that the electrode's interior would take it. An O that is added at the interface often takes another's site and pushes that one along it or into the oxide, so its energy depends on this model's structure.", "the_site_in_the_clean_stack_in_r²SCAN": [{"atom": "O207", "bonds_angstrom": ["Hf 2.04", "Hf 2.11", "Zr 2.11"], "bader_charge": -1.35}], "formation_energy_eV": {"HSE06": 5.69, "LAK": 5.61, "r²SCAN": 5.87}, "inferred_charge_state": {"HSE06": "+2", "LAK": "not clear", "r²SCAN": "+2"}, "other_charge_states_found_eV_higher": {"LAK": {"0": 0.67}, "r²SCAN": {"0": 0.6}}, "scavenging_energies_eV": {"between the electrode's inner atoms": {"HSE06": 5.74, "LAK": 5.61, "r²SCAN": 5.48}}, "moving_its_O_to_the_nearer_interface_eV": {"HSE06": 0.95, "LAK": 0.69, "r²SCAN": 0.87}, "electron_barrier_of_the_clean_interface_eV": {"HSE06": 1.57, "LAK": 1.29, "r²SCAN": 1.24}, "agreement_of_the_functionals": {"formation_energy": "the same sign in all, with a spread of 0.26 eV, or 5% of its mean size"}, "relaxed_structure": {"HSE06": {"bonds_angstrom": {"Hf217": {"O225": 2.07, "O191": 2.12, "O206": 2.16, "O238": 2.16, "O227": 2.19, "O236": 2.22, "O197": 2.29}, "Hf209": {"O208": 2.0, "O192": 2.0, "O219": 2.03, "O238": 2.04, "O189": 2.35, "O237": 2.42, "O221": 2.54}, "Zr187": {"O176": 2.03, "O195": 2.05, "O161": 2.06, "O166": 2.16, "O192": 2.17, "O178": 2.23, "O206": 2.69}}, "distances_across_the_vacancy_angstrom": {"Hf209–Zr187": {"now": 3.77, "clean": 3.38}, "Hf217–Hf209": {"now": 3.88, "clean": 3.68}, "Hf217–Zr187": {"now": 4.04, "clean": 3.75}}, "new_bonds_between_host_atoms_angstrom": {"Zr186–O205": 2.34, "Zr187–O206": 2.69, "Hf209–O237": 2.42, "Hf211–O229": 2.49, "Hf214–O235": 2.24, "Hf217–O238": 2.16}, "broken_bonds_angstrom": {"O192–Hf210": 3.05, "O195–Hf216": 2.91}, "largest_move_of_a_host_atom_angstrom": {"within 5 Å": 0.87, "beyond": 0.79}, "near_atoms_angstrom": {"O238": [0.13, 0.48, 1.73], "O206": [-1.28, -1.69, -0.14], "Hf217": [-1.88, 0.01, 1.06], "O192": [2.13, -0.06, -0.53], "Zr187": [0.73, -1.1, -1.83], "Hf209": [1.77, 1.32, 0.88], "O197": [-1.84, 1.81, -0.35], "O208": [0.8, 2.66, -0.24], "O178": [0.52, 1.0, -2.56], "O195": [1.33, -2.58, -0.54], "O176": [-1.15, -0.99, -2.57], "O236": [-1.35, -1.71, 2.36], "Zr188": [-0.5, 2.61, -1.88], "O221": [2.38, -0.79, 2.15], "O191": [-3.47, -0.28, -0.31], "Zr247": [0.63, -1.41, 3.15], "O227": [-2.05, 1.81, 2.3], "O161": [2.37, -0.73, -3.01], "O237": [1.25, 3.31, 2.15], "O189": [3.54, 2.17, -0.41], "O225": [-3.53, -0.34, 2.26], "O166": [0.85, -2.88, -3.04], "O219": [3.29, 1.8, 2.13]}}, "r²SCAN": {"bonds_angstrom": {"Hf217": {"O225": 2.08, "O191": 2.1, "O238": 2.16, "O206": 2.17, "O227": 2.19, "O236": 2.22, "O197": 2.27}, "Hf209": {"O192": 2.0, "O219": 2.01, "O208": 2.01, "O238": 2.03, "O189": 2.34, "O237": 2.39, "O221": 2.57}, "Zr187": {"O176": 2.04, "O195": 2.06, "O161": 2.09, "O166": 2.16, "O192": 2.2, "O178": 2.24, "O206": 2.57}}, "distances_across_the_vacancy_angstrom": {"Hf209–Zr187": {"now": 3.78, "clean": 3.38}, "Hf217–Hf209": {"now": 3.87, "clean": 3.69}, "Hf217–Zr187": {"now": 3.97, "clean": 3.74}}, "new_bonds_between_host_atoms_angstrom": {"Zr186–O205": 2.36, "Zr187–O206": 2.57, "Hf209–O237": 2.39, "Hf211–O229": 2.48, "Hf214–O235": 2.31, "Hf217–O238": 2.16, "Zr239–O250": 2.47}, "broken_bonds_angstrom": {"O192–Hf210": 3.01, "O195–Hf216": 2.91, "O226–Zr240": 3.06}, "largest_move_of_a_host_atom_angstrom": {"within 5 Å": 0.86, "beyond": 0.69}}}, "other_minima_without_the_electronic_search": {"HSE06": [{"eV_higher": 0.41, "spin_in_the_oxide_muB": 1.0}, {"eV_higher": 0.58}], "r²SCAN": [{"eV_higher": 0.41, "spin_in_the_oxide_muB": 0.9}, {"eV_higher": 0.6}]}, "electrons": {"HSE06": {"oxide_edges_nearest_the_defect_in_the_clean_stack_eV": {"valence": -4.13, "conduction": 1.43}, "those_edges_as_the_layer_of_defects_shifts_them_eV": {"valence": -4.38, "conduction": 1.18}, "peaks_that_it_adds_in_that_gap": "none found", "bader_electrons_gained_by_the_electrode": 0.53, "bader_charges": {"Hf217": 2.77, "Hf209": 2.74, "Zr187": 2.72}, "their_changes_from_the_clean_stack": {"Hf217": -0.03, "Hf209": -0.02, "Zr187": -0.03}, "spin_on_the_near_atoms_muB": 0.0, "shift_of_the_oxide's_bands_eV_by_distance_from_that_interface": {"4 Å": -0.28, "7 Å": -0.2, "10 Å": -0.08, "12 Å": -0.04, "14 Å": -0.03}}, "LAK": {"oxide_edges_nearest_the_defect_in_the_clean_stack_eV": {"valence": -3.44, "conduction": 1.13}, "those_edges_as_the_layer_of_defects_shifts_them_eV": {"valence": -3.62, "conduction": 0.96}, "peaks_that_it_adds_in_that_gap": [{"eV": 0.96, "state": "empty", "states_on_the_near_atoms": 1.1, "mostly_on": ["Zr187", "Hf217", "O206"]}], "bader_electrons_gained_by_the_electrode": 0.59, "bader_charges": {"Hf217": 2.77, "Hf209": 2.74, "Zr187": 2.71}, "their_changes_from_the_clean_stack": {"Hf217": -0.02, "Hf209": -0.02, "Zr187": -0.03}, "spin_on_the_near_atoms_muB": 0.0, "shift_of_the_oxide's_bands_eV_by_distance_from_that_interface": {"4 Å": -0.17, "7 Å": -0.15, "10 Å": -0.02, "12 Å": 0.0, "14 Å": 0.0}}, "r²SCAN": {"oxide_edges_nearest_the_defect_in_the_clean_stack_eV": {"valence": -3.36, "conduction": 1.09}, "those_edges_as_the_layer_of_defects_shifts_them_eV": {"valence": -3.54, "conduction": 0.91}, "peaks_that_it_adds_in_that_gap": "none found", "bader_electrons_gained_by_the_electrode": 0.54, "bader_charges": {"Hf217": 2.72, "Hf209": 2.69, "Zr187": 2.67}, "their_changes_from_the_clean_stack": {"Hf217": -0.02, "Hf209": -0.02, "Zr187": -0.02}, "spin_on_the_near_atoms_muB": 0.0, "shift_of_the_oxide's_bands_eV_by_distance_from_that_interface": {"4 Å": -0.18, "7 Å": -0.15, "10 Å": -0.03, "12 Å": -0.01, "14 Å": 0.0}}}, "run_times": ["search of the defect's forms with the learned potential PET-MAD, 3 runs (257 to 259 atoms): 172 to 1,121 s each on 16 vCPUs (AMD EPYC).", "relaxation with r²SCAN, 14 runs (258 to 259 atoms): 137 to 1,338 s each on 16 vCPUs (AMD EPYC, Intel Xeon).", "single point with r²SCAN, 9 runs (257 to 259 atoms): 341 to 2,549 s each on 32 vCPUs (AMD EPYC, AMD EPYC 9755, Intel Xeon).", "relaxation with r²SCAN, 5 runs (257 atoms): 475 to 1,769 s each on 32 vCPUs (AMD EPYC, AMD EPYC 9755, Intel Xeon).", "relaxations with a learned potential, and not DFT, 3 runs (257 to 259 atoms): 5 to 16 s each on one shared H100.", "single point with r²SCAN (257 atoms): 19 s on one H100.", "relaxation with r²SCAN (258 atoms): 22 s on one H100.", "single point with HSE06, 2 runs (257 to 258 atoms): 234 to 244 s each on one H100.", "relaxation with HSE06 (258 atoms): 38 s on one H200.", "single point with HSE06, 3 runs (258 to 259 atoms): 208 to 251 s each on one H200.", "relaxation with HSE06, 5 runs (257 to 258 atoms): 53 to 107 s each on one H100.", "single point with LAK, 3 runs (258 to 259 atoms): 1,555 to 2,520 s each on 32 vCPUs (AMD EPYC).", "single point with LAK, 3 runs (257 atoms): 91 to 125 s each on one H100.", "survey of an interstitial's places with the learned potential PET-MAD, 2 runs (259 atoms): 132 to 220 s each on 16 vCPUs (AMD EPYC).", "single point with PBEsol, 3 runs (258 to 259 atoms): 601 to 1,032 s each on 32 vCPUs (AMD EPYC, Intel Xeon)."]}